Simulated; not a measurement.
{"material": "amorphous Si₇₃Zr₂₀Ca₇ oxynitride with 42% N", "nominal_atomic_percent": {"Ca": 2.7, "N": 25.82, "O": 35.65, "Si": 28.13, "Zr": 7.71}, "how_its_cells_were_made": "The learned potential PET-MAD-S 1.6 cooled 6 melts of about 101 atoms (starting temperature 3600 to 4200 K) at 78 to 93 K/ps, with its pressure corrected to DFT's, to 45% of their starting temperature, and then to 300 K in a few ps. VASP, in r²SCAN+rVV10 without spin, then relaxed each glass's atoms and volume at 0 K. Springs kept the hot anions from pairing. So fast a quench leaves more disorder than a real glass has, and the composition may really crystallise or unmix.", "cell": "Number 2 of 6. One cell's values scatter about the glass's.", "atoms_in_the_cell": {"Ca": 3, "N": 26, "O": 36, "Si": 29, "Zr": 7}, "structure": {"method": "A learned potential's quench, last relaxed in r²SCAN+rVV10 by our DFT code.", "cubic_cell_side_angstrom": 10.9, "positions_angstrom": {"Ca": [[2.05, 7.53, 10.01], [10.5, 5.41, 5.56], [8.1, 7.5, 0.7]], "N": [[5.89, 8.87, 4.77], [9.93, 5.96, 0.52], [3.88, 10.54, 0.58], [3.54, 3.63, 7.37], [3.97, 9.7, 6.54], [1.07, 0.57, 0.44], [3.64, 5.16, 0.62], [8.54, 3.76, 10.03], [8.67, 1.72, 3.89], [5.2, 5.99, 9.25], [7.06, 1.25, 10.73], [10.42, 7.84, 2.48], [7.69, 8.15, 3.13], [5.69, 7.3, 6.86], [10.87, 10.82, 8.58], [4.32, 1.38, 9.2], [1.02, 5.05, 2.35], [5.28, 9.65, 9.57], [10.43, 3.19, 1.14], [6.35, 5.98, 1.1], [9.84, 0.27, 6.4], [2.47, 10.05, 9.1], [8.55, 1.79, 8.27], [1.48, 9.87, 6.33], [5.82, 5.99, 3.97], [6.71, 10.88, 2.58]], "O": [[0.89, 2.79, 9.78], [6.61, 9.74, 7.26], [2.67, 7.72, 7.81], [3.36, 2.51, 1.32], [9.75, 9.91, 3.93], [3.36, 7.76, 4.49], [3.75, 0.53, 3.97], [7.55, 5.65, 7.7], [0.46, 9.07, 10.75], [10.32, 4.36, 7.59], [7.53, 10.87, 5.09], [1.23, 2.16, 2.86], [1.51, 4.38, 5.9], [1.62, 10.13, 2.95], [4.69, 1.45, 6.39], [3.81, 5.5, 5.67], [10.22, 3.88, 3.82], [5.31, 3.84, 2.4], [5.95, 2.03, 4.25], [8.42, 3.97, 5.59], [4.31, 7.7, 0.16], [8.99, 10.4, 1.24], [8.3, 10.14, 8.98], [7.78, 4.35, 3.02], [6.07, 2.81, 8.37], [3.55, 3.04, 4.62], [6.77, 9.4, 0.52], [3.35, 5.65, 3.16], [9.68, 1.28, 10.55], [1.7, 7.02, 1.24], [9.24, 7.31, 5.01], [5.07, 8.83, 2.22], [1.28, 1.74, 7.01], [2.06, 5.39, 8.8], [7.22, 7.85, 9.16], [5.4, 3.37, 10.77]], "Si": [[8.42, 2.05, 9.95], [0.96, 10.41, 9.9], [6.45, 6.68, 8.29], [3.06, 4.02, 5.77], [4.19, 6.38, 4.29], [0.59, 0.27, 6.98], [9.28, 8.28, 3.67], [8.66, 3.43, 4.07], [4.47, 1.73, 4.81], [5.46, 8.98, 6.4], [7.1, 0.98, 3.86], [2.52, 5.68, 1.8], [0.39, 3.48, 2.6], [2.66, 9.33, 7.49], [6.33, 9.21, 3.17], [4.57, 2.31, 7.76], [9.24, 0.26, 8.08], [6.8, 9.45, 8.85], [5.75, 2.08, 9.9], [6.34, 5.1, 2.56], [5.01, 6.18, 0.09], [3.96, 10.7, 9.75], [0.15, 6.45, 1.7], [9.58, 4.38, 0.25], [0.17, 1.99, 0.08], [5.01, 9.2, 0.54], [9.12, 0.27, 4.9], [7.42, 10.84, 1.01], [4.4, 3.68, 1.08]], "Zr": [[2.84, 9.64, 4.72], [3.7, 5.91, 7.84], [10.86, 9.85, 1.75], [1.27, 3.58, 8.02], [7.07, 7.13, 5.07], [2.69, 0.79, 1.95], [8.42, 3.81, 7.71]]}}, "density": {"method": "The volume that VASP's r²SCAN+rVV10 gave after the learned potential's quench.", "known_error": "It was 4% from the measured density (root mean square) in 45 oxide glasses and dense films.", "g_per_cm3": 3.22}, "thermal_conductivity": {"method": "Calculated by the harmonic theory of Allen and Feldman, in r²SCAN+rVV10 without spin, by our plane-wave PAW DFT code. That relaxed the cell's atoms again at its volume, to 0.003 eV/Å, and found its force constants by perturbation theory, at 500 eV and Γ. They were interpolated to 4×4×4 wavevectors, with the long-ranged forces of the Born charges. A mode's diffusivity sums its couplings to the others by the heat flux, and we gave that sum's delta function a Gaussian's standard deviation of 1.5 meV, which is four spacings of the lower half of the modes. The modes have Bose–Einstein statistics, and the structure is frozen at every temperature. Anharmonicity, the long free paths of sound waves, any electrons' heat and a film's interfaces are left out.", "known_error": "It usually reads low, and it failed its check on films. For about 55 bulk oxide glasses at room temperature, it gave a median 0.8 of the measured value, and 0.65 to 1.1 for eight in ten. About a quarter of those were measured as diffusivities, which we multiplied by our own heat capacities. For 19 oxide and nitride films the median was 0.8 too, but that range was 0.5 to 1.6, and it predicted the changes between one laboratory's films no better than assuming none. In–Zn and In–Ga–Zn oxides read 0.45 to 0.75, and no oxide of Hf or Zr could be checked. Other temperatures are nearly unchecked, and the cold values can be much lower still, as Si₃N₄'s was at 100 K.", "at_300_k_w_per_m_k": 0.908, "along_x_y_and_z_at_300_k_w_per_m_k": [0.922, 0.906, 0.895], "by_temperature_w_per_m_k": {"100 K": 0.398, "150 K": 0.587, "200 K": 0.726, "250 K": 0.83, "300 K": 0.908, "400 K": 1.01, "500 K": 1.08, "600 K": 1.12}}, "dielectric_response": {"method": "Perturbation theory in r²SCAN+rVV10 by our DFT code, on a shifted 2×2×2 mesh, with the ions' part from the harmonic modes at Γ. One soft mode can dominate that part in a cell.", "known_error": "These weren't themselves checked against measurements. In 356 oxide cells both constants were a median 2% above those of a method in VASP, whose static constant erred by about 25% against measured oxides. That one was 1.6 to 1.8 times too high for five of nine films with much La or Zr, and only 0.4 to 0.6 of the four highest measured constants, those of Nb₂O₅, SrTa₂O₆, LaLuO₃ and a bismuth borate.", "electronic_dielectric_constant": 3.47, "static_dielectric_constant": 8.72, "mean_born_charges_e": {"Ca": 2.47, "N": -2.34, "O": -2.06, "Si": 3.28, "Zr": 4.63}}, "run_times": ["r²SCAN+rVV10 relaxation, perturbation theory with a field and Allen–Feldman sums in our DFT code (101 atoms): 371 s on 16 vCPUs (AMD EPYC)."]}